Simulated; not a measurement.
{"formula": "Ge2Nb2O7", "space_group": "P2_1", "property": "electric field gradients and quadrupole couplings", "method": {"name": "r²SCAN", "program": "dft", "known_error": "In our tests on 74 crystals, 83 quadrupole couplings of various elements lay typically 10% from the measured ones, and within 25% four times in five, though small ones can be far off."}, "notes": ["The gradients are for atoms at rest. Vzz is the tensor's principal value of largest size. A coupling is the size of eQVzz/h, for the isotope's tabulated quadrupole moment Q (Stone, IAEA, INDC(NDS)-0833, 2021). A site's number counts its element's sites in the structure's order.", "The remaining notes are on the crystal's structure and ground state.", "The gap in r²SCAN is typically 20 to 30% too narrow, by our tests."], "caution": "Some of these results are doubtful; see the notes after them.", "values": {"sites": {"Ge1": {"Vzz_1e21_V_per_m2": -15.2, "asymmetry": 0.76, "isotope": "73Ge", "quadrupole_coupling_size_MHz": 72.1, "highest_NQR_line_MHz": 11.4}, "Ge2": {"Vzz_1e21_V_per_m2": -16.2, "asymmetry": 0.2, "isotope": "73Ge", "quadrupole_coupling_size_MHz": 76.7, "highest_NQR_line_MHz": 12.7}, "Ge3": {"Vzz_1e21_V_per_m2": -18.2, "asymmetry": 0.22, "isotope": "73Ge", "quadrupole_coupling_size_MHz": 86.3, "highest_NQR_line_MHz": 14.3}, "Ge4": {"Vzz_1e21_V_per_m2": -18.1, "asymmetry": 0.77, "isotope": "73Ge", "quadrupole_coupling_size_MHz": 85.7, "highest_NQR_line_MHz": 13.6}, "Nb1": {"Vzz_1e21_V_per_m2": -8.04, "asymmetry": 0.67, "Vzz_axis": "towards a neighbouring O", "isotope": "93Nb", "quadrupole_coupling_size_MHz": 62.2, "highest_NQR_line_MHz": 9.99}, "Nb2": {"Vzz_1e21_V_per_m2": -3.83, "asymmetry": 0.36, "Vzz_axis": "at 73° to its shortest bond (to O)", "isotope": "93Nb", "quadrupole_coupling_size_MHz": 29.6, "highest_NQR_line_MHz": 4.89}, "Nb3": {"Vzz_1e21_V_per_m2": -6.3, "asymmetry": 0.9, "Vzz_axis": "at 34° to its shortest bond (to O)", "isotope": "93Nb", "quadrupole_coupling_size_MHz": 48.7, "highest_NQR_line_MHz": 7.55}, "Nb4": {"Vzz_1e21_V_per_m2": -11.0, "asymmetry": 0.29, "Vzz_axis": "towards a neighbouring O", "isotope": "93Nb", "quadrupole_coupling_size_MHz": 85.0, "highest_NQR_line_MHz": 14.1}, "O1": {"Vzz_1e21_V_per_m2": -2.0, "asymmetry": 0.79, "isotope": "17O", "quadrupole_coupling_size_MHz": 1.24, "highest_NQR_line_MHz": 0.339}, "O2": {"Vzz_1e21_V_per_m2": 1.45, "asymmetry": 0.92, "isotope": "17O", "quadrupole_coupling_size_MHz": 0.898, "highest_NQR_line_MHz": 0.241}, "O3": {"Vzz_1e21_V_per_m2": -4.89, "asymmetry": 0.26, "isotope": "17O", "quadrupole_coupling_size_MHz": 3.03, "highest_NQR_line_MHz": 0.897}, "O4": {"Vzz_1e21_V_per_m2": -6.26, "asymmetry": 0.7, "isotope": "17O", "quadrupole_coupling_size_MHz": 3.87, "highest_NQR_line_MHz": 1.08}, "O5": {"Vzz_1e21_V_per_m2": -5.64, "asymmetry": 0.55, "isotope": "17O", "quadrupole_coupling_size_MHz": 3.49, "highest_NQR_line_MHz": 0.995}, "O6": {"Vzz_1e21_V_per_m2": -3.33, "asymmetry": 0.67, "isotope": "17O", "quadrupole_coupling_size_MHz": 2.06, "highest_NQR_line_MHz": 0.576}, "O7": {"Vzz_1e21_V_per_m2": -4.82, "asymmetry": 0.21, "isotope": "17O", "quadrupole_coupling_size_MHz": 2.98, "highest_NQR_line_MHz": 0.887}, "O8": {"Vzz_1e21_V_per_m2": -5.62, "asymmetry": 0.22, "isotope": "17O", "quadrupole_coupling_size_MHz": 3.48, "highest_NQR_line_MHz": 1.03}, "O9": {"Vzz_1e21_V_per_m2": -1.59, "asymmetry": 0.77, "isotope": "17O", "quadrupole_coupling_size_MHz": 0.986, "highest_NQR_line_MHz": 0.271}, "O10": {"Vzz_1e21_V_per_m2": 4.57, "asymmetry": 0.53, "isotope": "17O", "quadrupole_coupling_size_MHz": 2.83, "highest_NQR_line_MHz": 0.808}, "O11": {"Vzz_1e21_V_per_m2": 1.55, "asymmetry": 0.93, "isotope": "17O", "quadrupole_coupling_size_MHz": 0.962, "highest_NQR_line_MHz": 0.257}, "O12": {"Vzz_1e21_V_per_m2": -4.27, "asymmetry": 0.89, "isotope": "17O", "quadrupole_coupling_size_MHz": 2.65, "highest_NQR_line_MHz": 0.712}, "O13": {"Vzz_1e21_V_per_m2": 4.1, "asymmetry": 0.61, "isotope": "17O", "quadrupole_coupling_size_MHz": 2.54, "highest_NQR_line_MHz": 0.716}, "O14": {"Vzz_1e21_V_per_m2": -4.7, "asymmetry": 0.52, "isotope": "17O", "quadrupole_coupling_size_MHz": 2.91, "highest_NQR_line_MHz": 0.833}}}, "structure": {"cell": {"a": 7.908, "b": 5.698, "c": 13.452, "beta": 95.82}, "sites": [["Ge", "2a", 0.0774, 0, 0.0715], ["Ge", "2a", 0.1923, 0.6102, 0.3586], ["Ge", "2a", 0.3247, 0.1286, 0.5958], ["Ge", "2a", 0.3538, 0.5101, 0.9293], ["Nb", "2a", 0.0302, 0.5525, 0.6111], ["Nb", "2a", 0.088, 0.0291, 0.8146], ["Nb", "2a", 0.4249, 0.5402, 0.1739], ["Nb", "2a", 0.4659, 0.0509, 0.3753], ["O", "2a", 0.0007, 0.2704, 0.487], ["O", "2a", 0.0365, 0.7366, 0.7253], ["O", "2a", 0.0373, 0.2161, 0.6887], ["O", "2a", 0.0429, 0.8585, 0.9389], ["O", "2a", 0.117, 0.3212, 0.8929], ["O", "2a", 0.1957, 0.5865, 0.21], ["O", "2a", 0.2236, 0.9557, 0.3818], ["O", "2a", 0.276, 0.4787, 0.6078], ["O", "2a", 0.3141, 0.9937, 0.8087], ["O", "2a", 0.3675, 0.3721, 0.0581], ["O", "2a", 0.4493, 0.2485, 0.2711], ["O", "2a", 0.4638, 0.2357, 0.4909], ["O", "2a", 0.4762, 0.8125, 0.1086], ["O", "2a", 0.4804, 0.725, 0.3167]], "relaxed_in": "r²SCAN", "starting_structure": "a calculated one from the Alexandria database"}, "ground_state": {"method": "r²SCAN", "program": "dft", "energy_above_hull_meV_per_atom": 125, "magnetic_order": "none"}, "notes_on_the_results": {"notes": ["By Löwdin's projections, Nb1's d orbitals hold 3.01 electrons, and dxy + dx²−y² − (dxz + dyz)/2 − dz² is −0.12, with z along the axis of Vzz; Nb3's d orbitals hold 3.01 electrons, and dxy + dx²−y² − (dxz + dyz)/2 − dz² is −0.05, with z along the axis of Vzz; Nb4's d orbitals hold 3.02 electrons, and dxy + dx²−y² − (dxz + dyz)/2 − dz² is −0.02, with z along the axis of Vzz. These counts move charge from anions to cations, so they compare only between sites with like neighbours, and to about 0.03 electron. A positive imbalance makes Vzz more positive, but uneven p orbitals, which aren't counted, often outweigh it.", "Where the asymmetry is near 1, Vzz's sign and axis say little."]}, "run_times": {"this_property": ["r²SCAN single point with electric field gradients (44 atoms, 80 k-points): 39 s on 16 vCPUs (AMD EPYC).", "r²SCAN single point (44 atoms, 80 k-points): 58 s on 16 vCPUs (AMD EPYC).", "Together these used 26 vCPU-minutes."]}}